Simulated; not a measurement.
{"formula": "Bi2TeSe2", "space_group": "R3m", "property": "large polarons", "method": {"name": "r²SCAN+rVV10, by Fröhlich's model and Feynman's solution of it, from the band masses, the Born charges and the vibrations at Γ, with the response to a field in r²SCAN", "program": "dft", "known_error": "In our tests on six simple semiconductors and halides, the electrons' coupling lay within 20% of the value that follows from measurements in five (listed by Devreese, arXiv:cond-mat/0004497) and was half of it in CuCl (whose measured phonon we took from memory), and holes, edges of d or f bands and compounds of Pb, Bi or Po weren't tested."}, "notes": ["Spin–orbit coupling is left out. Where an edge is made of the levels of Bi or Te or Se, other than s levels, it can change that carrier's mass severalfold, and the other values change with the mass.", "Masses are in electron masses, at the polar phonons' energy from each band edge, and α is the Fröhlich coupling. The model leaves out short-range forces, which can trap a carrier whatever its α.", "The remaining notes are on the crystal's structure and ground state.", "The ground state's two gaps alone don't show whether spin–orbit coupling has inverted the bands.", "Without spin–orbit coupling, the gap in r²SCAN+rVV10 of a compound of Pb, Bi or Po can be far wider than the real one, as it is in PbTe and Bi₂Te₃.", "With spin–orbit coupling a gap in r²SCAN+rVV10 is usually too narrow, unless the bands are inverted, so it needn't be nearer the real one than the gap without."], "caution": "Some of these results are doubtful; see the notes after them.", "values": {"electron_frohlich_coupling": 0.428, "electron_polaron_binding_meV": 7.4, "electron_polaron_mass_m_e": 0.17, "hole_frohlich_coupling": 0.589, "hole_polaron_binding_meV": 10, "hole_polaron_mass_m_e": 0.35, "mean_longitudinal_polar_phonon_meV": 17}, "structure": {"cell": {"a": 4.223, "c": 30.063}, "sites": [["Bi", "3a", 0, 0, 0], ["Bi", "3a", 0, 0, 0.2074], ["Te", "3a", 0, 0, 0.3927], ["Se", "3a", 0, 0, 0.6028], ["Se", "3a", 0, 0, 0.8235]], "relaxed_in": "r²SCAN+rVV10", "starting_structure": "a calculated one from the Materials Project"}, "ground_state": {"method": "r²SCAN+rVV10", "program": "dft", "energy_above_hull_meV_per_atom": 1, "magnetic_order": "none"}, "notes_on_the_results": {"notes": ["ε∞ is 18.01 and ε₀ is 61.1, and 1/ε∞ − 1/ε₀, as a mean over directions, is 0.0372. The longitudinal polar modes that screen most lie between 14 and 20 meV.", "Electrons, at Γ: the conductivity mass is 0.16, and α uses ⟨√m⟩² = 0.17. Summed over the polar modes, α is 0.43, and with a mean phonon of 17 meV the length √(ħ/2mω) is 36.2 Å. The polaron is bound by 7.4 meV, and its mass is 0.17.", "Holes, at Γ: the conductivity mass is 0.32, and α uses ⟨√m⟩² = 0.32. Summed over the polar modes, α is 0.59, and with a mean phonon of 17 meV the length √(ħ/2mω) is 26.3 Å. The polaron is bound by 10.3 meV, and its mass is 0.35.", "With so narrow a calculated gap, ε∞ and a light band's mass can be far off, and the polarons' values with them.", "Spin–orbit coupling more than halves the gap in r²SCAN+rVV10, so these values, which leave it out, may be far off.", "The remaining notes are on the crystal's structure and ground state.", "Learned potentials relaxed some other structures of this formula and put them higher, and DFT didn't calculate them, so one may still be lower."]}, "run_times": {"this_property": ["r²SCAN+rVV10 finite-difference Γ-point phonons with their ground state (5 atoms, 338 k-points): 52 s on 16 vCPUs (AMD EPYC).", "r²SCAN DFPT permittivity and Born charges with their ground state (5 atoms, 338 k-points, further k-points of its own for the field's response): 55 s on 16 vCPUs (AMD EPYC).", "r²SCAN+rVV10 single point with band energies (5 atoms, 169 k-points, bands at 56 k-points): 15 s on 4 vCPUs (AMD EPYC).", "Together these used 30 vCPU-minutes."]}}